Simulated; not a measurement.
{"formula": "Cs5BiMo4O16", "space_group": "C2/c", "property": "point defect", "of": {"defect": "N on O's site", "site": ["O", "8f", 0.1893, 0.3658, 0.2648]}, "method": {"name": "HSE06 supercell at one k-point, with the atoms held where r²SCAN left them after a search in PBEsol, and corrected for its size", "program": "VASP 6.6.1, with our DFT code for the band gap and the permittivities, and pydefect 0.10.1 for the correction"}, "notes": ["Only the nearest neighbours are listed, so longer bonds may be left out.", "In such a compound of Bi and Mo, HSE06's gap may be too wide as well as too narrow, and the levels' depths err with it.", "The remaining notes are on the crystal's structure and ground state.", "With spin–orbit coupling a gap in r²SCAN is usually too narrow, so it needn't be nearer the real one than the gap without."], "caution": "Some of these results are doubtful; see the notes after them.", "values": {"host_band_gap_eV": 4.87, "stable_charges": null, "transition_levels": [{"charges": "+2/0", "above_valence_band_eV": null, "below_conduction_band_eV": null}, {"charges": "0/-1", "above_valence_band_eV": 1.74, "below_conduction_band_eV": 3.13}]}, "structure": {"cell": {"a": 8.393, "b": 25.449, "c": 10.475, "beta": 109.98}, "sites": [["Cs", "4e", 0, 0.0606, 0.25], ["Cs", "8f", 0.1106, 0.4405, 0.9434], ["Cs", "8f", 0.121, 0.1879, 0.948], ["Bi", "4e", 0, 0.3043, 0.25], ["Mo", "8f", 0.2094, 0.3122, 0.6386], ["Mo", "8f", 0.2247, 0.0725, 0.6468], ["O", "8f", 0.0027, 0.0753, 0.5799], ["O", "8f", 0.0268, 0.31, 0.4829], ["O", "8f", 0.1084, 0.1792, 0.4024], ["O", "8f", 0.1918, 0.363, 0.7453], ["O", "8f", 0.1893, 0.3658, 0.2648], ["O", "8f", 0.1996, 0.4388, 0.4862], ["O", "8f", 0.2119, 0.4809, 0.2419], ["O", "8f", 0.2284, 0.2511, 0.727]], "relaxed_in": "r²SCAN", "starting_structure": "a calculated one from the Materials Project"}, "ground_state": {"method": "r²SCAN", "program": "our DFT code", "energy_above_hull_meV_per_atom": 0, "magnetic_order": "none"}, "notes_on_the_results": {"notes": ["Charges from +3 to −1 were calculated, in a supercell of 104 atoms whose images lie 11.0 Å apart. There, at one mean-value k-point, away from Γ, VASP relaxed 18 defect structures with PBEsol, and then, with r²SCAN, the best at each charge that the defect held. A relaxation stops, often at its first step in the second functional, once it is predicted to gain under 4 meV more in the first or 8 meV in the second, and that gain is counted. One that runs out of steps may have up to 50 meV left. The size correction (after Kumagai and Oba) uses a static permittivity of 7.6 to 14.1 by axis. Of three sites it is on the one that is lowest at a charge of −1, by 0.70 and 0.71 eV in PBEsol. Its other charges were started only there, and on another site its levels may differ. Of the eight sites that O has, only three were calculated.", "VASP then ran HSE06 on five of the defect's structures and on the perfect cell, with the atoms held. Those are the states that were stable in r²SCAN or might become so, and the hybrid hasn't tested any other charge. The valence-band top is the perfect cell's highest level, moved by r²SCAN's step from its k-point to the true top, and the gap of 4.9 eV is HSE06's by our DFT code. These values leave out spin–orbit coupling, which narrows the ground state's gap by 0.45 eV.", "The study in r²SCAN has these doubts. The closed shell at a charge of +1 came out unstable beside a stable open one, from whose structure it wasn't started. So a lower form or spin of it may have been missed, and its energy and levels aren't settled. The hybrid ran only on its structures, so a level beside a charge of +1 isn't settled here either.", "As the Fermi level rises through the gap, the defect's charge seems to go from +2 to 0, then −1. (+2/0) isn't settled, and came out 1.61 eV above the valence-band top and 3.26 eV below the conduction-band bottom. It takes more than one electron at once, but there the charge +1 lies 0.03 eV higher, so near that a negative U isn't shown. (0/−1) lies 1.74 eV above the valence-band top and 3.13 eV below the conduction-band bottom.", "Counting from the valence-band top, the study from r²SCAN's energies, in the same gap, has (+2/0) at 1.45 eV; (0/−1) at 1.78 eV. Not all of that study's levels are settled.", "At a charge of −1, it has 1 Mo at 1.84 Å and 1 Bi at 2.11 Å, where O had 1 Mo at 1.84 Å and 1 Bi at 2.20 Å. At a charge of 0, with one unpaired electron and 67% of the atoms' spin on one N, it has 1 Mo at 1.92 Å and 1 Bi at 2.25 Å, where O had 1 Mo at 1.84 Å and 1 Bi at 2.20 Å. At a charge of +2, with one unpaired electron and 87% of the atoms' spin on one N and one O, it has 1 O at 1.34 Å and 1 Mo at 2.01 Å, where O had 1 Mo at 1.84 Å and 1 Bi at 2.20 Å (of which 1 Bi is now 2.53 Å away), and lies 0.4 Å off the site, and one O atom has moved 1.5 Å towards the defect's site.", "At a charge of +3, HSE06 leaves a force of 2.3 eV/Å, net of any in the perfect cell, on an atom of a localised state that misses being stable by 0.46 eV, so that state might gain up to some tenths of an eV by relaxing.", "The remaining notes are on the crystal's structure and ground state.", "The ground state's band edges weren't searched for again with spin–orbit coupling, so its gap with that may be too wide.", "Without spin–orbit coupling, a wide gap in r²SCAN of an oxide of Bi is typically within about 10% of the measured edge of absorption."], "on_the_method": {"known_error": "Only two deep acceptors' levels were checked, which were 0.06 and 0.13 eV deeper than measured."}}, "run_times": {"this_property": ["Our DFT code, r²SCAN single point (52 atoms, 10 k-points): 12 s on 16 vCPUs (AMD EPYC).", "Our DFT code, HSE06 single point with band energies (52 atoms, 6 k-points, bands at 1 k-point): 6.3 min on 32 vCPUs (Intel Xeon).", "Our DFT code, r²SCAN single point with band energies (52 atoms, 20 k-points, bands at 4 k-points): 53 s on 16 vCPUs (Intel Xeon).", "Our DFT code, r²SCAN DFPT Γ-point phonons, permittivity and Born charges with their ground state (52 atoms, 10 k-points, further k-points of its own for the field's response): 4.5 min on 16 vCPUs (AMD EPYC).", "pydefect, finite-size charge corrections, 23 runs: 2 to 4 s each on 4 vCPUs, summing to 66 s.", "Its runs, timed or not, include those on the perfect crystal, and the semilocal search for the defect's structures."]}}